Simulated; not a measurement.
{"formula": "C10H8N2O3S", "space_group": "P-1", "property": "spin–orbit splittings at the band edges", "method": {"name": "r²SCAN with spin–orbit coupling", "program": "dft", "known_error": "In our tests on 11 semiconductors with no atom heavier than tellurium, r²SCAN's split-off energies were typically 5% under the measured ones (in Carrier and Wei, arXiv:cond-mat/0403409), while its gaps are usually too narrow, and its spin splittings have had only one test against measurement (Sakano et al., arXiv:1205.3005)."}, "notes": ["The bands, and so the gap, were made self-consistent with spin–orbit coupling, with no atom moved.", "The crystal has an inversion, which with time reversal keeps every level twofold, so no band's spins are split.", "Coordinates of k are in the reciprocal axes of the conventional cell.", "The remaining notes are on the crystal's structure and ground state.", "In a crystal of molecules, the gap in r²SCAN+rVV10 was typically 35 to 45% narrower than by G₀W₀ in our tests."], "values": {"r²SCAN_gap_without_the_coupling_eV": 2.88, "r²SCAN_gap_with_the_coupling_eV": 2.88, "valence_top_at": "near k = (0.17, −0.17, 0.33)", "conduction_bottom_at": "zone-boundary point k = (0.5, −0.5, 0)", "valence_spin_splitting_meV": 0, "valence_spin_splitting_coefficient_α_eV_Å": 0, "conduction_spin_splitting_meV": 0, "conduction_spin_splitting_coefficient_α_eV_Å": 0}, "structure": {"cell": {"a": 6.081, "b": 6.791, "c": 11.423, "alpha": 100.63, "beta": 99.64, "gamma": 96.6}, "sites": [["C", "2i", 0.0046, 0.2418, 0.0278], ["C", "2i", 0.1375, 0.7577, 0.8886], ["C", "2i", 0.2355, 0.81, 0.4441], ["C", "2i", 0.2855, 0.7499, 0.1257], ["C", "2i", 0.3516, 0.749, 0.2553], ["C", "2i", 0.3654, 0.7522, 0.9277], ["C", "2i", 0.4152, 0.3104, 0.5677], ["C", "2i", 0.4416, 0.7487, 0.0488], ["C", "2i", 0.427, 0.7503, 0.5011], ["C", "2i", 0.4531, 0.312, 0.6911], ["H", "2i", 0.0643, 0.8641, 0.2865], ["H", "2i", 0.1065, 0.8612, 0.4916], ["H", "2i", 0.1822, 0.2373, 0.0577], ["H", "2i", 0.2639, 0.3606, 0.5259], ["H", "2i", 0.3328, 0.3638, 0.745], ["H", "2i", 0.381, 0.2485, 0.9152], ["H", "2i", 0.48, 0.7535, 0.8642], ["H", "2i", 0.4522, 0.7525, 0.5972], ["O", "2i", 0.0797, 0.5853, 0.6623], ["O", "2i", 0.1346, 0.9533, 0.7135], ["O", "2i", 0.2184, 0.2372, 0.2673], ["N", "2i", 0.0654, 0.7538, 0.0878], ["N", "2i", 0.2045, 0.8092, 0.3256], ["S", "2i", 0.0222, 0.7636, 0.7357]], "relaxed_in": "r²SCAN+rVV10", "starting_structure": "a measured one from the Crystallography Open Database"}, "ground_state": {"method": "r²SCAN+rVV10", "program": "dft", "energy_above_hull_meV_per_atom": 236, "magnetic_order": "none"}, "notes_on_the_results": {"notes": ["Without the coupling, neither edge is a threefold level that lies clear of the other bands, so no split-off energy is given.", "The remaining notes are on the crystal's structure and ground state.", "Its volume ends 6% smaller than in the measured structure from which it began. The calculation leaves out thermal and zero-point expansion."]}, "run_times": {"this_property": ["r²SCAN single point, 2 runs (48 atoms): 9 s (24 k-points) and 19 s (90 k-points) on 16 vCPUs (Intel Xeon).", "r²SCAN single point with band energies, 3 runs (48 atoms, 24 k-points): from 6 s (bands at 15 k-points) to 19 s (bands at 109 k-points) on 16 vCPUs (AMD EPYC), summing to 39 s.", "r²SCAN+SOC single point with band energies (48 atoms, 24 k-points, with a search for the band edges over many further k-points): 23 s on 16 vCPUs (AMD EPYC).", "Together these used 24 vCPU-minutes."]}}